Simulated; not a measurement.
{"material": "amorphous SiO₂/largely crystalline HfO₂ with an oxide layer of 75% Dy and 25% Ta", "family": "dipole layers between amorphous silica and largely crystalline hafnia", "design": {"dopant": "Dy", "codopant": "Ta", "share": 25}, "added_cations_1e14_per_cm2": {"Dy": 5.44, "Ta": 1.81}, "method": "Learned potentials made this structure. NEP89 quenched the two films, and PET-MAD relaxed them, and then, with every mass set to 25 u, melted the middle of the stack at 5000 K, held it at 3200 K for 4.5 ps, cooled it to 1400 K in 9 ps and then to 100 K, and relaxed it. r²SCAN in our DFT code at 500 eV (PAW, Γ point, dipole correction) then relaxed it for up to 12 steps, towards 0.12 eV/Å. Atoms tagged 0 stayed where the potentials put them, and those tagged 2 moved as one body. The undoped stacks' and crystalline oxides' values were calculated beforehand in our DFT code, with the same PAW files. A threshold shift is the vacuum step of a blank, which is the same stack with a layer of HfO₂, less this stack's. The learned potential is poor for open 4f shells, so it melted Y in place of Dy, and only the DFT relaxation tells the two apart. There Dy is trivalent, with its 4f electrons held in the core, so their levels are left out of the gap.", "check_against_measurements": "This method missed its check: for six elements, differences between mean shifts were 0.32 V off, where 0.25 was allowed and predicting no change gives 0.44. That supports a large change's direction, and not its size. The other quantities are unchecked. Measured with Dy alone, in other stacks: about −0.25 V from a 1 nm cap, of which an unknown share reached the interface (Van Elshocht et al., Journal of Vacuum Science and Technology B 27, 209, 2009).", "limits": "There is no silicon channel, gate metal or fixed charge, and the layer was put at the interface by hand. The potentials have no explicit long-range electrostatics. PET-MAD's energies favour large dipoles more than r²SCAN's do, so it probably exaggerates differences between layers. The slab's free faces can set its gap. The melt's height is fixed by an assumed volume for each oxide, which the added thickness mostly repeats.", "note": "This is one small glass. Its step scatters from glass to glass by 0.6 to 1.2 V, depending on the layer, so only the mean of many is a prediction. A state's shares are as our DFT code divides it among the atoms, and another division would give other shares.", "caution": "Some of these results are doubtful; see the notes after them.", "zero_of_the_shifts": "The blank only adds HfO₂ to HfO₂, which should shift nothing, yet its vacuum step lies 0.26 ± 0.05 V from that of the stack with no layer, for an unknown cause. So the zero of these shifts is unsure by about that much, and those from the blank were mostly more negative than the measured ones.", "threshold_shift_of_all_cells_V": {"mean": -0.302, "standard_error": 0.072, "cells": 127, "mean_from_the_stack_with_no_layer": -0.039}, "r2SCAN": {"vacuum_step_hafnia_less_silica_eV": -0.272, "slab_gap_eV": 4.233, "highest_filled_state_shares": {"O": 0.95, "Si": 0.0, "Hf": 0.04, "Dy": 0.0, "Ta": 0.0}, "lowest_empty_state_shares": {"O": 0.37, "Si": 0.02, "Hf": 0.05, "Dy": 0.05, "Ta": 0.52}, "threshold_shift_V": -1.505, "largest_force_left_eV_per_angstrom": 0.115, "dopants": {"Dy": {"effective_coordination_number": 5.23, "oxygen_bond_angstrom": 2.256, "share_of_its_oxygens_on_Si": 0.43, "share_of_its_oxygens_on_Hf": 0.61}, "Ta": {"effective_coordination_number": 5.49, "oxygen_bond_angstrom": 1.973, "share_of_its_oxygens_on_Si": 0.27, "share_of_its_oxygens_on_Hf": 0.64}}, "Si_O_Si_bridges": 41, "oxygens_on_one_Si": 14, "O_O_bonds": 0}, "structure_from_the_learned_potentials": {"cell_angstrom": [10.5, 10.5, 30.0], "elements": "O O Si O Si Si Si O O O O Si O O O O O O O Si O Si O Si O Si Si O O Si O Si O O O O O Si O O Si O Si Si O O Si O O O O Si Si O O O Si O Si O O O O O O O O Si O Si Si O O O O O Hf O O Hf Hf Hf O O Hf O O O O O Hf O O Hf Hf Hf Hf O O O O O Hf O Hf O O O Hf O O O O O O O Hf Hf Hf Hf Hf O Hf Hf O O O O O O Hf O O Hf O O O Hf O O Hf O O O O O O Dy O O Dy O O O O Dy Dy O O Dy O O Ta Ta Dy O", "tags": "1010111001001001011010101001001001000011101110100000010011100111011000101121211111112112222112121211112112212112222211111121211111112111122111111111111111111111111111", "positions_angstrom": [[3.7, 1.389, 10.148], [4.858, 1.587, 7.758], [4.982, 6.871, 9.621], [4.294, 5.002, 6.836], [0.536, 3.787, 11.647], [4.468, 1.17, 11.571], [6.224, 8.956, 11.606], [9.667, 4.363, 6.241], [8.791, 8.791, 8.384], [0.453, 2.446, 12.533], [9.619, 6.216, 7.904], [8.195, 3.984, 6.862], [4.12, 5.922, 10.613], [8.882, 0.385, 5.29], [7.023, 5.058, 6.506], [10.241, 3.554, 10.252], [2.601, 3.229, 6.025], [5.432, 2.471, 12.046], [5.708, 1.202, 19.011], [2.325, 1.642, 6.126], [7.744, 3.828, 12.961], [7.65, 1.052, 6.135], [3.263, 1.234, 12.677], [9.894, 7.629, 8.641], [5.842, 8.034, 10.308], [5.708, 5.776, 7.093], [1.197, 8.036, 6.365], [8.257, 3.062, 15.842], [0.794, 8.129, 7.962], [0.125, 5.529, 6.81], [7.872, 9.118, 11.575], [8.999, 10.402, 8.39], [2.305, 1.253, 7.729], [2.06, 6.929, 12.037], [0.942, 1.291, 5.383], [7.701, 0.554, 7.687], [5.988, 5.991, 8.681], [3.509, 1.893, 8.636], [9.4, 0.039, 9.988], [9.779, 7.8, 14.299], [3.038, 5.691, 11.784], [0.524, 9.231, 5.512], [9.404, 9.223, 11.024], [4.371, 3.002, 16.592], [10.08, 4.868, 12.531], [8.339, 3.732, 8.458], [8.52, 6.882, 14.498], [3.242, 3.494, 8.645], [4.696, 9.592, 7.202], [5.389, 7.23, 6.432], [7.774, 2.646, 6.083], [4.857, 0.524, 6.5], [4.173, 8.086, 7.109], [8.158, 5.061, 10.688], [3.883, 7.493, 8.603], [3.593, 0.827, 5.517], [8.615, 3.632, 10.01], [3.914, 7.657, 19.816], [8.45, 5.113, 12.261], [1.544, 5.079, 7.47], [6.196, 0.616, 5.602], [7.404, 1.391, 13.489], [3.892, 5.321, 13.113], [9.918, 7.797, 10.287], [0.556, 6.672, 5.744], [7.818, 2.454, 10.828], [7.254, 7.652, 15.115], [10.387, 0.167, 5.87], [2.803, 8.039, 6.249], [2.924, 4.26, 7.24], [7.091, 2.422, 12.329], [10.269, 0.291, 7.48], [5.111, 2.898, 21.114], [8.552, 1.155, 21.944], [6.144, 4.549, 22.887], [7.6, 2.824, 20.313], [1.869, 6.295, 23.863], [5.158, 6.235, 21.356], [0.972, 1.209, 17.987], [1.062, 7.792, 13.522], [5.726, 6.567, 19.279], [5.98, 3.121, 19.13], [5.969, 10.06, 16.916], [8.546, 8.012, 21.922], [9.554, 1.047, 23.641], [7.503, 6.27, 20.225], [8.573, 1.121, 17.849], [6.142, 1.049, 22.894], [8.34, 2.796, 23.988], [3.198, 8.047, 23.825], [7.032, 6.301, 22.268], [3.545, 2.665, 17.908], [1.979, 9.261, 14.436], [1.869, 9.793, 23.867], [4.115, 8.064, 21.969], [7.032, 2.798, 22.269], [1.759, 2.798, 19.034], [8.338, 6.291, 23.984], [1.209, 8.261, 19.947], [6.889, 6.473, 17.325], [1.04, 4.089, 17.663], [8.91, 5.541, 15.378], [9.556, 4.547, 23.628], [1.724, 6.755, 15.115], [9.948, 0.122, 16.772], [3.194, 1.045, 23.814], [0.117, 2.789, 22.925], [4.372, 7.809, 15.924], [7.032, 9.799, 22.272], [8.6, 4.582, 21.854], [2.672, 6.394, 21.916], [8.338, 9.793, 23.994], [0.116, 6.294, 22.928], [0.116, 9.793, 22.937], [6.142, 8.049, 22.895], [0.829, 4.542, 24.701], [3.906, 4.506, 21.863], [3.929, 1.03, 21.893], [5.023, 9.918, 18.901], [9.114, 4.502, 19.876], [1.959, 5.082, 16.286], [5.962, 3.142, 17.007], [9.554, 8.047, 23.637], [2.011, 6.456, 19.701], [3.196, 4.549, 23.813], [6.286, 8.418, 18.671], [10.428, 5.996, 19.696], [2.798, 9.755, 22.053], [3.317, 9.604, 17.9], [7.794, 4.236, 18.342], [2.569, 8.322, 16.401], [5.1, 9.801, 21.108], [0.829, 1.047, 24.71], [8.793, 1.057, 19.837], [10.276, 10.288, 19.862], [0.025, 1.123, 15.066], [1.488, 3.855, 14.72], [1.868, 2.794, 23.861], [0.828, 8.041, 24.709], [7.684, 9.932, 20.34], [1.647, 10.087, 19.082], [10.277, 2.869, 19.857], [0.867, 9.252, 17.212], [2.77, 2.756, 22.071], [3.785, 4.387, 15.921], [0.063, 9.429, 12.195], [4.99, 4.827, 18.92], [9.906, 3.191, 14.504], [7.973, 6.429, 13.011], [2.816, 1.0, 20.026], [1.178, 0.507, 13.299], [8.819, 8.654, 17.816], [4.492, 2.003, 15.315], [5.484, 10.429, 11.425], [2.573, 4.484, 20.146], [5.235, 6.775, 14.327], [9.413, 8.178, 19.906], [5.615, 8.262, 12.883], [8.247, 9.981, 15.771], [6.913, 1.239, 15.722], [2.071, 4.33, 11.552], [6.198, 4.933, 15.059], [7.386, 4.71, 16.434], [7.219, 8.588, 16.879], [3.484, 3.277, 13.806], [2.295, 6.659, 17.675]]}, "structure_after_r2SCAN": {"cell_angstrom": [10.5, 10.5, 30.0], "elements": "O O Si O Si Si Si O O O O Si O O O O O O O Si O Si O Si O Si Si O O Si O Si O O O O O Si O O Si O Si Si O O Si O O O O Si Si O O O Si O Si O O O O O O O O Si O Si Si O O O O O Hf O O Hf Hf Hf O O Hf O O O O O Hf O O Hf Hf Hf Hf O O O O O Hf O Hf O O O Hf O O O O O O O Hf Hf Hf Hf Hf O Hf Hf O O O O O O Hf O O Hf O O O Hf O O Hf O O O O O O Dy O O Dy O O O O Dy Dy O O Dy O O Ta Ta Dy O", "tags": "1010111001001001011010101001001001000011101110100000010011100111011000101121211111112112222112121211112112212112222211111121211111112111122111111111111111111111111111", "positions_angstrom": [[3.709, 1.39, 10.141], [4.858, 1.587, 7.758], [5.002, 6.891, 9.617], [4.294, 5.002, 6.836], [0.562, 3.837, 11.617], [4.494, 1.203, 11.564], [6.239, 8.98, 11.583], [9.667, 4.363, 6.241], [8.791, 8.791, 8.384], [0.494, 2.504, 12.511], [9.619, 6.216, 7.904], [8.195, 3.984, 6.862], [4.162, 5.93, 10.603], [8.882, 0.385, 5.29], [7.023, 5.058, 6.506], [10.268, 3.584, 10.222], [2.601, 3.229, 6.025], [5.466, 2.506, 11.998], [5.773, 1.276, 18.955], [2.325, 1.642, 6.126], [7.794, 3.826, 12.933], [7.65, 1.052, 6.135], [3.289, 1.286, 12.664], [9.894, 7.629, 8.641], [5.86, 8.072, 10.27], [5.708, 5.776, 7.093], [1.197, 8.036, 6.365], [8.3, 3.116, 15.792], [0.794, 8.129, 7.962], [0.125, 5.529, 6.81], [7.886, 9.137, 11.558], [8.999, 10.402, 8.39], [2.305, 1.253, 7.729], [2.115, 6.991, 11.989], [0.942, 1.291, 5.383], [7.701, 0.554, 7.687], [5.988, 5.991, 8.681], [3.509, 1.893, 8.636], [9.407, 0.052, 9.974], [9.814, 7.807, 14.173], [3.07, 5.731, 11.767], [0.524, 9.231, 5.512], [9.419, 9.242, 11.016], [4.416, 3.076, 16.549], [10.101, 4.914, 12.49], [8.339, 3.732, 8.458], [8.544, 6.918, 14.428], [3.242, 3.494, 8.645], [4.696, 9.592, 7.202], [5.389, 7.23, 6.432], [7.774, 2.646, 6.083], [4.857, 0.524, 6.5], [4.173, 8.086, 7.109], [8.166, 5.063, 10.663], [3.883, 7.493, 8.603], [3.593, 0.827, 5.517], [8.637, 3.635, 10.004], [3.992, 7.74, 19.755], [8.466, 5.127, 12.233], [1.544, 5.079, 7.47], [6.196, 0.616, 5.602], [7.396, 1.396, 13.465], [3.915, 5.356, 13.095], [9.926, 7.809, 10.282], [0.556, 6.672, 5.744], [7.854, 2.446, 10.81], [7.299, 7.714, 15.048], [10.387, 0.167, 5.87], [2.803, 8.039, 6.249], [2.924, 4.26, 7.24], [7.117, 2.431, 12.305], [10.269, 0.291, 7.48], [5.184, 2.984, 21.06], [8.638, 1.252, 21.876], [6.231, 4.648, 22.824], [7.664, 2.919, 20.249], [1.956, 6.394, 23.801], [5.246, 6.338, 21.301], [1.032, 1.298, 17.928], [1.127, 7.841, 13.486], [5.792, 6.642, 19.228], [6.033, 3.192, 19.083], [6.036, 10.114, 16.873], [8.623, 8.105, 21.863], [9.641, 1.145, 23.579], [7.586, 6.346, 20.158], [8.606, 1.199, 17.782], [6.229, 1.147, 22.831], [8.427, 2.895, 23.926], [3.286, 8.146, 23.762], [7.119, 6.4, 22.206], [3.587, 2.759, 17.865], [2.023, 9.325, 14.391], [1.956, 9.891, 23.804], [4.202, 8.167, 21.916], [7.12, 2.896, 22.206], [1.796, 2.889, 18.995], [8.425, 6.39, 23.921], [1.28, 8.361, 19.909], [6.925, 6.54, 17.244], [1.07, 4.172, 17.61], [8.95, 5.597, 15.327], [9.643, 4.646, 23.566], [1.768, 6.822, 15.068], [9.993, 0.179, 16.748], [3.282, 1.143, 23.752], [0.205, 2.888, 22.863], [4.427, 7.906, 15.874], [7.12, 9.897, 22.209], [8.689, 4.668, 21.79], [2.755, 6.49, 21.854], [8.425, 9.891, 23.932], [0.204, 6.393, 22.865], [0.203, 9.891, 22.874], [6.229, 8.147, 22.833], [0.916, 4.641, 24.639], [3.981, 4.605, 21.804], [4.012, 1.133, 21.837], [5.111, 9.979, 18.834], [9.168, 4.606, 19.807], [2.013, 5.166, 16.263], [6.005, 3.217, 16.959], [9.642, 8.146, 23.575], [2.074, 6.556, 19.656], [3.284, 4.647, 23.751], [6.388, 8.486, 18.628], [10.5, 6.087, 19.644], [2.88, 9.853, 21.993], [3.386, 9.674, 17.856], [7.858, 4.313, 18.274], [2.624, 8.407, 16.357], [5.182, 9.895, 21.045], [0.916, 1.146, 24.648], [8.859, 1.154, 19.772], [10.316, 10.359, 19.72], [0.063, 1.186, 15.028], [1.53, 3.938, 14.687], [1.955, 2.892, 23.799], [0.915, 8.14, 24.646], [7.759, 10.023, 20.282], [1.723, 10.183, 19.026], [10.322, 2.956, 19.806], [0.939, 9.334, 17.157], [2.849, 2.857, 22.012], [3.828, 4.462, 15.878], [0.094, 9.48, 12.154], [5.061, 4.907, 18.863], [9.966, 3.251, 14.481], [7.959, 6.437, 12.965], [2.846, 1.112, 19.982], [1.197, 0.55, 13.27], [8.896, 8.696, 17.74], [4.526, 2.073, 15.28], [5.496, 10.451, 11.415], [2.628, 4.58, 20.087], [5.26, 6.804, 14.315], [9.487, 8.259, 19.844], [5.62, 8.268, 12.841], [8.309, 10.036, 15.711], [6.965, 1.292, 15.688], [2.09, 4.388, 11.515], [6.246, 4.973, 14.995], [7.425, 4.758, 16.378], [7.286, 8.638, 16.822], [3.482, 3.325, 13.787], [2.36, 6.74, 17.623]]}, "notes_on_the_results": {"known_limit": "Where our DFT code holds a lanthanide's 4f shell in the core, it uses pslibrary's PAW files with an added f projector. That projector was set by agreement with VASP, so a repeat in VASP isn't wholly independent. "}, "run_times": ["melt and quench of 2 cells with the learned potential PET-MAD, 64 runs (166 atoms): 2,088 to 6,981 s each on 4 vCPUs (AMD EPYC, Intel Xeon).", "r²SCAN relaxation in our DFT code, 127 runs (166 atoms): 126 to 1,321 s each on 16 vCPUs (AMD EPYC, Intel Xeon).", "HSE06 single point in our DFT code, 4 runs (166 atoms): 553 to 970 s each on 16 vCPUs (AMD EPYC, Intel Xeon)."]}